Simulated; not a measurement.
{"fragment": "CH2C(C)CH", "formula": "C4H3", "face": "RuAl(110)", "about": "Part of a network of reactions for the thermal atomic layer deposition of RuAl on itself. The slab was cut from the crystal at rev-vdW-DF2's lattice (a = 2.993 Å), and is 6.3 Å thick, with its lowest 50% of atoms held and Al and Ru outermost. In rev-vdW-DF2 its surface energy is 42% above that of the lowest face that was tried, (100), at chemical potentials midway between those of the film's equilibria with its two neighbouring solids. In rev-vdW-DF2's tests of this slab with Cl, CO and an adatom, a finer k-mesh than the energies' moved an energy of adsorption by up to 0.007 eV (0.4%), a wider cell (where the site was the same) by 0.01 eV (0.6%), and more held layers by 0.05 eV (2.7%), where the percentages are of those energies' mean size. The clean slab has no moment in rev-vdW-DF2, but r²SCAN+rVV10 has a magnetic state that is 1 meV an atom lower, which isn't used.", "method": "Plane-wave PAW DFT. rev-vdW-DF2 made the structures and vibrations, from starts that learned potentials proposed, and r²SCAN+rVV10, optB88-vdW and RPBE are single points on those structures. optB88-vdW is close kin to rev-vdW-DF2, so their agreement shows little, and RPBE has no dispersion, so it binds large fragments too weakly. A star marks what is adsorbed. Each fragment is alone in its cell on a clean face, where a film that grows is crowded and rough. Energies are electronic, with no zero-point energy unless they say so. The slab is Al32Ru32, with its lowest 32 atoms held, in a cell of 1.01 nm² by 22.5 Å, with a dipole correction. Its k-mesh is 2×2 shifted for structures and 3×3 for energies, which are extrapolated from a Gaussian smearing of 0.2 eV. Each energy had a search for lower electronic states. rev-vdW-DF2's also tested for a magnet, and the other methods have spin only where it found one. Free molecules and solids were relaxed in rev-vdW-DF2 too, in cells and meshes of their own, and each method has one cutoff for them and the slab. Atoms count as bonded within 1.22 times the sum of their covalent radii plus 0.1 Å, and hollows of different stacking aren't told apart. Wavenumbers are with the slab held still, so by the reduced mass the stretch of a bond to one of its atoms is too low, by up to about half where that atom is much the lighter.", "search": "The learned potential PET-MAD relaxed 112 starts, which were made by docking it at random sites. It then tried 64 changes to the lowest. Another learned potential relaxed 144 more starts. DFT relaxed 5 of the proposed structures.", "known_errors": ["Against 9 binding energies of H, O and small molecules on Ru, Rh and Ir, derived from measurements, the mean absolute error was 0.33 eV (29% of the mean size) in rev-vdW-DF2, 0.49 (43%) in r²SCAN+rVV10, 0.33 (29%) in optB88-vdW and 0.29 (25%) in RPBE. In rev-vdW-DF2, all of them were too strong. RPBE's error is mostly that of NH₃ and two alkanes, which it binds too weakly or not at all. In rev-vdW-DF2, 7 differences between them of over 0.2 eV (0.61 on average) were 25% off, and 100% had the right sign. So rev-vdW-DF2 missed our pass mark (0.2 eV and 25%, with differences under 50% off and 85% right in sign). Trends between faces are barely tested. No measured case had a halogen, a precursor or a large ligand, or was on Mo or a compound.", "A random 75 early fragments were searched again, about three times as hard and from another seed. In rev-vdW-DF2 that found a state over 0.1 eV lower (3% of a mean formation energy) in 6 of them, by at most 0.8 eV. The larger ones among them had had about 50 to 65 starts on PET-MAD, where later ones have 112."], "first_starts_that_became_something_else_on_PET-MAD": {"cyclo[C(C)CH2CH]*": 4, "CH2CCHC*": 3, "cyclo[C(CH)CCH2]*": 3, "cyclo[C(CH2)CCH]*": 3, "others": 7}, "formation_energy_eV": {"reaction": "4 CH4(g) → CH2C(C)CH* + 6.5 H2(g)", "rev-vdW-DF2": 4.61, "r²SCAN+rVV10": 4.94, "optB88-vdW": 4.74, "RPBE": 5.95, "range": "1.34 eV, 26% of their mean size (0.33 eV without RPBE)", "signs": "agree"}, "in_rev-vdW-DF2": {"bonded": "C to 2 Al and 1 Ru; C to 1 Ru (×2); C to 1 Al and 2 Ru", "bonds_to_the_slab_Å": {"C1–Ru(s)": [1.86], "C1–Al(s)": [2.18, 2.29], "C2–Ru(s)": [2.15], "C3–Ru(s)": [2.05, 2.16], "C3–Al(s)": [2.41], "C5–Ru(s)": [2.24]}, "own_bonds_Å": {"C1–C2": 1.44, "C2–C3": 1.49, "C3–H4": 1.11, "C2–C5": 1.45, "C5–H6": 1.09, "C5–H7": 1.09}, "bader_charge_e": -1.46, "bader_charges_e": {"C1": -0.88, "C2": -0.1, "C3": -0.47, "H4": 0.05, "C5": -0.14, "H6": 0.03, "H7": 0.05}, "work_function_eV": {"clean": 4.91, "with_it": 4.61}, "d_band_centre_of_the_bonded_atoms_when_clean_eV": -0.83, "largest_move_of_a_slab_atom_Å": 0.29, "wavenumbers_cm-1": "196 210 214 320 356 428 527 562 601 704 725 880 923 997 1021 1151 1275 1414 2904 2998 3090", "poses_and_their_eV_above_it_on_the_structures_mesh": [["C to 2 Al and 1 Ru; C to 1 Ru (×2); C to 1 Al and 2 Ru", 0.0], ["C to 1 Al and 2 Ru; C to 1 Al and 1 Ru; C to 2 Al and 1 Ru; C to 1 Ru", 0.03], ["C to 1 Al and 2 Ru (×2); C to 1 Al and 1 Ru; C to 1 Ru", 0.17], ["C to 1 Al and 2 Ru (×2); C to 1 Al and 1 Ru (×2)", 0.64]], "structure_Å": "C1 0.00 0.00 1.31; C2 0.94 -0.95 1.86; C3 0.89 -2.41 1.55; H4 1.27 -3.03 2.38; C5 2.27 -0.57 2.29; H6 2.48 0.48 2.48; H7 2.81 -1.28 2.92; Al(s) 1.40 1.13 -0.10; Al(s) -0.57 -1.52 -0.15; Ru(s) -1.15 0.94 0.19; Ru(s) 2.23 -1.38 0.19; Ru(s) 0.41 -3.77 0.09"}, "run_times": ["a search for a fragment's poses with the learned potential PET-MAD (71 atoms): 272 s on 16 vCPUs (AMD EPYC).", "relaxations with a learned potential, and not DFT (71 atoms): 20 s on one shared H100.", "rev-vdW-DF2 relaxation of a slab, 6 runs (64 to 71 atoms): 22 to 146 s each on 16 vCPUs (AMD EPYC, Intel Xeon).", "rev-vdW-DF2 single point on a slab, with a search for lower electronic states, 4 runs (64 to 71 atoms): 40 to 566 s each on 16 vCPUs (Intel Xeon).", "r²SCAN+rVV10 single point on a slab, with a search for lower electronic states, 2 runs (64 to 71 atoms): 60 to 177 s each on 16 vCPUs (AMD EPYC, Intel Xeon).", "optB88-vdW single point on a slab, with a search for lower electronic states, 2 runs (64 to 71 atoms): 61 to 70 s each on 16 vCPUs (Intel Xeon).", "RPBE single point on a slab, with a search for lower electronic states, 2 runs (64 to 71 atoms): 22 to 47 s each on 16 vCPUs (Intel Xeon).", "rev-vdW-DF2 force constants of an adsorbate by finite differences in the DFT code, 2 runs (71 atoms): 226 to 248 s each on 16 vCPUs (AMD EPYC)."]}